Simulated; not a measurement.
{"formula": "C16H13FN2O6", "space_group": "P2_1", "property": "orbital make-up of the electronic states", "method": {"name": "r²SCAN+rVV10, with Löwdin's projections of the states", "program": "our DFT code", "known_error": "In our tests on 61 crystals, our DFT code and VASP agreed within 0.05 eV on a centre and 1 point on a share nine times in ten, but another choice of orbitals often changes a share by 10 to 60% of itself, and typically moves a centre by 0.1 eV, or by 0.3 for an early metal's d and 0.7 for a metal's p."}, "notes": ["Our DFT code projects the states on free atoms' orbitals, made orthogonal by Löwdin's method, and our own script averages over energy, so counts and shares are approximate.", "A shell's centre is the mean energy of the middle 80% of its filled states, over all its element's atoms, and its marks are the means around their 10% and 90% points. Its count includes its share of the bonds, so a formally empty shell has one too.", "Energies are from the valence-band top, and states are counted down to −12 eV. A shell may have gaps between its marks, so its centre is a mean and needn't be a level. Weight in a distant band can pull a mark far out, and the centre too.", "The shares of the highest filled and the lowest empty state are means over any states that are degenerate with them. Those within 0.3 eV can differ, since a flatter band nearby can outweigh that state.", "The rest of the states lies in shells that aren't named, such as most elements' outer s, or in no orbital, as between the atoms.", "The remaining notes are on the crystal's structure and ground state.", "In a crystal of molecules, the gap in r²SCAN+rVV10 was typically 35 to 45% narrower than by G₀W₀ in our tests."], "caution": "Some of these results are doubtful; see the notes after them.", "structure": {"cell": {"a": 7.194, "b": 5.486, "c": 18.371, "beta": 103.42}, "sites": [["C", "2a", -0.0212, 0, 0.137], ["C", "2a", -0.0196, 0.2031, 0.0917], ["C", "2a", 0.107, 0.6692, 0.4119], ["C", "2a", 0.1265, 0.8312, 0.1471], ["C", "2a", 0.1282, 0.2341, 0.0551], ["C", "2a", 0.1837, 0.6577, 0.3465], ["C", "2a", 0.2076, 0.643, 0.6859], ["C", "2a", 0.2813, 0.5184, 0.6287], ["C", "2a", 0.2766, 0.865, 0.1115], ["C", "2a", 0.2753, 0.0652, 0.0644], ["C", "2a", 0.3118, 0.0319, 0.4492], ["C", "2a", 0.3172, 0.816, 0.3352], ["C", "2a", 0.3479, 0.845, 0.7156], ["C", "2a", 0.3927, 0.8833, 0.7988], ["C", "2a", 0.4628, 0.6517, 0.6247], ["C", "2a", 0.4415, 0.6959, 0.1231], ["H", "2a", 0.1351, 0.8352, 0.9167], ["H", "2a", 0.0576, 0.6572, 0.6855], ["H", "2a", 0.1395, 0.4694, 0.8367], ["H", "2a", 0.1126, 0.9035, 0.5014], ["H", "2a", 0.1246, 0.6708, 0.1811], ["H", "2a", 0.1278, 0.3897, 0.0188], ["H", "2a", 0.1996, 0.4239, 0.58], ["H", "2a", 0.2685, 0.9576, 0.8157], ["H", "2a", 0.2922, 0.0134, 0.6868], ["H", "2a", 0.3797, 0.8071, 0.287], ["H", "2a", 0.3896, 0.0875, 0.0355], ["H", "2a", 0.4376, 0.7139, 0.8291], ["H", "2a", 0.4341, 0.7788, 0.5776], ["O", "2a", 0.0099, 0.0242, 0.5734], ["O", "2a", 0.293, 0.4058, 0.7005], ["O", "2a", 0.3666, 0.1932, 0.4949], ["O", "2a", 0.4418, 0.1892, 0.915], ["O", "2a", 0.4514, 0.5532, 0.1837], ["O", "2a", 0.4803, 0.2737, 0.306], ["N", "2a", 0.1743, 0.8658, 0.4574], ["N", "2a", 0.3811, -0.0013, 0.3855], ["F", "2a", 0.1158, 0.4826, 0.2968]], "relaxed_in": "r²SCAN+rVV10", "starting_structure": "a measured one from the Crystallography Open Database"}, "values": {"filled_shells": {"C 2p": {"electrons_per_atom": 2.5, "centre_eV": -4.84, "lower_mark_eV": -9.2, "upper_mark_eV": -0.8}, "H 1s": {"electrons_per_atom": 0.7, "centre_eV": -5.44, "lower_mark_eV": -9.2, "upper_mark_eV": -2.0}, "O 2p": {"electrons_per_atom": 4.5, "centre_eV": -3.29, "lower_mark_eV": -7.4, "upper_mark_eV": -0.6}, "N 2p": {"electrons_per_atom": 3.3, "centre_eV": -5.59, "lower_mark_eV": -10.3, "upper_mark_eV": -1.0}, "F 2p": {"electrons_per_atom": 5.2, "centre_eV": -5.86, "lower_mark_eV": -9.2, "upper_mark_eV": -3.2}}, "shares_within_0.3_eV_of_the_valence_band_top_percent": {"C 2p": 64, "O 2p": 21, "N 2p": 9, "F 2p": 4, "H 1s": 1, "the rest": 1}, "shares_within_0.3_eV_of_the_conduction_band_bottom_percent": {"C 2p": 66, "O 2p": 14, "N 2p": 14, "F 2p": 1, "H 1s": 1, "the rest": 5}, "shares_of_the_highest_filled_state_percent": {"C 2p": 47, "O 2p": 28, "N 2p": 17, "F 2p": 6, "the rest": 2}, "shares_of_the_lowest_empty_state_percent": {"C 2p": 65, "N 2p": 15, "O 2p": 14, "F 2p": 1, "H 1s": 1, "the rest": 5}}, "ground_state": {"method": "r²SCAN+rVV10", "program": "our DFT code", "energy_above_hull_meV_per_atom": 296, "magnetic_order": "none"}, "notes_on_the_results": {"notes": ["What a shell has below the lowest energy that is counted, as in the 2s bands of N, O and F, is left out, so its count can be short. That limit may run through a band here, so the marks and centres of N 2p may depend on it.", "The remaining notes are on the crystal's structure and ground state.", "The crystal's relaxation moved far from the starting structure.", "Its volume ends 8% smaller than in the measured structure from which it began. The calculation leaves out thermal and zero-point expansion."]}, "run_times": {"this_property": ["Our DFT code, r²SCAN+rVV10 single point with density of states (76 atoms, 60 k-points, 320-point k-mesh for the density of states): 5.0 min on 16 vCPUs (AMD EPYC)."]}}